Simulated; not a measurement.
{"formula": "LaScO3", "space_group": "I4/mcm", "property": "lattice thermal conductivity", "of": {"temperature_K": 300}, "method": {"name": "harmonic phonons by finite displacements in r²SCAN", "program": "Our DFT code for the forces and phonopy 4.13 for the interpolation, with our own scripts for the force constants and sums", "known_error": "In our tests of r²SCAN, 11 of 136 crystals with a measured structure had an imaginary mode, and in 7 crystals whose lowest mode was at 20i to 73i cm⁻¹, VASP's lay within 9 cm⁻¹ of it."}, "notes": ["The remaining notes are on the crystal's structure and ground state.", "The gap in r²SCAN is typically 20 to 30% too narrow, by our tests."], "caution": "Some of these results are doubtful; see the notes after them.", "structure": {"cell": {"a": 5.692, "c": 8.142}, "sites": [["La", "4b", 0, 0.5, 0.25], ["Sc", "4c", 0, 0, 0], ["O", "4a", 0, 0, 0.25], ["O", "8h", 0.1774, 0.6774, 0]], "relaxed_in": "r²SCAN", "starting_structure": "a calculated one from the Alexandria database"}, "values": {"conductivity_W_per_m_K": null}, "ground_state": {"method": "r²SCAN", "program": "our DFT code", "energy_above_hull_meV_per_atom": 49, "magnetic_order": "none"}, "notes_on_the_results": {"notes": ["No conductivity was calculated, since the Boltzmann equation needs every phonon to be real.", "There are imaginary modes at 9 of the 10 wavevectors that were calculated. The lowest calculated mode is 158i cm⁻¹ at Γ. It has 91% of its kinetic energy on O. O moves furthest. So the crystal would distort at 0 K, unless zero-point motion prevents it. Heat can make such a structure stable, which harmonic phonons can't show.", "The remaining notes are on the crystal's structure and ground state.", "The crystal lies 49 meV per atom above another structure of this formula, a measured one (COD 1532823) in space group Pnma."]}, "run_times": {"this_property": ["Our DFT code, r²SCAN single point, 26 runs: from 9 s (10 atoms, 4×4×4 k-mesh) to 31 s (20 atoms, 32 k-points) on 4 vCPUs (AMD EPYC), summing to 10 min.", "Our DFT code, r²SCAN single point, 30 runs (40 atoms, 16 k-points): 12 to 20 s each on 16 vCPUs (AMD EPYC), summing to 8.0 min.", "Our DFT code, r²SCAN DFPT permittivity and Born charges with their ground state (10 atoms, 75 k-points, further k-points of its own for the field's response): 17 s on 4 vCPUs (AMD EPYC).", "phonopy, phonon spectrum and thermal properties from given force constants (10 atoms): 4 s on 4 vCPUs (AMD EPYC).", "phonopy, phonon density of states from given force constants (10 atoms): 2 s on 4 vCPUs (AMD EPYC).", "Together these used 2.8 vCPU-hours."]}}